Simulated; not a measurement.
{"formula": "CsAgCl3", "space_group": "I4/mmm", "property": "Seebeck coefficient against doping and temperature", "of": {"carriers": "holes"}, "method": {"name": "Boltzmann equation at a constant relaxation time, on HSE06's bands with spin–orbit coupling, as our own script fitted them to its levels and r²SCAN's", "program": "The DFT code and BoltzTraP2 26.3.1", "known_error": "In our tests on five undoped semimetals at 300 K, it had the wrong sign in two, and missed the measured coefficients by 8 to 79 μV/K, while it gave another, Fe₂VAl, a false gap of about 1 eV. In later tests with the DFT code on ScAs and WSi₂, whose bands overlap by over 1 eV, it had the right signs, and missed their small coefficients by up to 7 μV/K. Our only test on a doped crystal whose bands overlap by over 0.1 eV in r²SCAN was Cu₃SbSe₄, which is really a semiconductor, and there it missed measured coefficients by up to 370 μV/K."}, "notes": ["Each mass is that of one parabolic band with as many holes and the same conductivity or Seebeck coefficient. Those are of the holes alone, and count the undoped crystal's own among them.", "The values without an axis are for grains of all orientations side by side.", "While one sign of carrier conducts, the coefficient depends on how the relaxation time changes with energy, and not on its length. The second set of values has scattering in proportion to the density of states, which in doped crystals missed measurements by more, nearly always falling short, and sometimes had the wrong sign. Among undoped semimetals it had the measured sign in CoSi, NbP, NbAs, TaAs and ScAs, but on r²SCAN's bands not in Fe₂VAl.", "Doping only moves the Fermi level in the static crystal's bands, which is crude at 10²¹ per cm³. Phonon drag and polarons are left out, and whether the crystal can be so doped or so heated isn't calculated."], "caution": "Some of these results are doubtful; see the notes after them.", "structure": {"cell": {"a": 7.201, "c": 10.354}, "sites": [["Cs", "4d", 0, 0.5, 0.25], ["Ag", "2a", 0, 0, 0], ["Ag", "2b", 0, 0, 0.5], ["Cl", "4e", 0, 0, 0.2354], ["Cl", "8h", 0.2575, 0.2575, 0]], "relaxed_in": "r²SCAN+rVV10", "starting_structure": "a measured one from the Crystallography Open Database"}, "values": {"net_doping_per_cm3": [1e+18, 1e+19, 1e+20, 1e+21], "seebeck_coefficient_microvolt_per_K": {"300 K": [-5, -5, -5, 2], "600 K": [-10, -10, -9, 7], "900 K": [-11, -11, -10, 13]}, "seebeck_coefficient_with_scattering_by_density_of_states_microvolt_per_K": {"300 K": [17, 17, 16, 2], "600 K": [31, 31, 30, 3], "900 K": [37, 37, 36, 5]}, "seebeck_coefficient_by_axis_microvolt_per_K": {"a": {"300 K": [-8, -7, -7, 0], "600 K": [-15, -15, -15, 5], "900 K": [-18, -17, -17, 10]}, "c": {"300 K": [7, 7, 7, 7], "600 K": [11, 11, 12, 15], "900 K": [14, 14, 15, 19]}}, "conductivity_over_relaxation_time_1e18_per_ohm_m_s": {"300 K": [100, 100, 100, 92], "600 K": [100, 100, 100, 95], "900 K": [100, 100, 100, 100]}, "conductivity_over_relaxation_time_by_axis_1e18_per_ohm_m_s": {"a": {"300 K": [120, 120, 120, 100], "600 K": [120, 120, 120, 110], "900 K": [120, 120, 120, 110]}, "c": {"300 K": [58, 58, 59, 75], "600 K": [60, 60, 60, 75], "900 K": [62, 62, 62, 75]}}, "undoped_seebeck_coefficient_microvolt_per_K": {"300 K": -5, "600 K": -10, "900 K": -11}, "undoped_seebeck_coefficient_with_scattering_by_density_of_states_microvolt_per_K": {"300 K": 17, "600 K": 31, "900 K": 37}, "undoped_seebeck_coefficient_by_axis_microvolt_per_K": {"a": {"300 K": -8, "600 K": -15, "900 K": -18}, "c": {"300 K": 7, "600 K": 11, "900 K": 14}}, "undoped_conductivity_over_relaxation_time_1e18_per_ohm_m_s": {"300 K": 100, "600 K": 100, "900 K": 100}, "undoped_conductivity_over_relaxation_time_by_axis_1e18_per_ohm_m_s": {"a": {"300 K": 120, "600 K": 120, "900 K": 120}, "c": {"300 K": 58, "600 K": 60, "900 K": 62}}, "undoped_carriers_of_each_sign_per_cm3": {"300 K": 6e+20, "600 K": 6.2e+20, "900 K": 6.6e+20}, "fermi_level_below_the_valence_band_top_eV": {"300 K": [0.58, 0.58, 0.6, 0.83], "600 K": [0.59, 0.59, 0.61, 0.83], "900 K": [0.6, 0.6, 0.62, 0.82]}, "conductivity_mass_in_electron_masses": {"300 K": [0.35, 0.35, 0.35, 0.37], "600 K": [0.35, 0.35, 0.35, 0.37], "900 K": [0.36, 0.36, 0.36, 0.38]}, "seebeck_mass_in_electron_masses": {"300 K": [0.39, 0.39, 0.39, 0.53], "600 K": [0.4, 0.4, 0.4, 0.55], "900 K": [0.42, 0.42, 0.43, 0.55]}, "highest_power_factor_over_relaxation_time_1e10_W_per_m_K2_s": {"300 K": 0.034, "600 K": 0.52, "900 K": 1.6}, "doping_at_that_power_factor_per_cm3": {"300 K": 1e+21, "600 K": 1e+21, "900 K": 1e+21}, "seebeck_coefficient_at_that_power_factor_microvolt_per_K": {"300 K": 2, "600 K": 7, "900 K": 13}, "overlap_of_these_bands_eV": 0.93}, "ground_state": {"method": "r²SCAN+rVV10", "program": "dft", "energy_above_hull_meV_per_atom": 0, "magnetic_order": "none"}, "notes_on_the_results": {"notes": ["The bands are r²SCAN's, corrected by a fit to HSE06's own levels at 39 k-points. Near the edges the fit misses a point that is left out of it by about 5 meV, on average.", "The bands have an overlap of 0.93 eV, against an overlap of 0.88 eV in r²SCAN with spin–orbit coupling. A narrow gap or an overlap can change much with the method, and these results with it. HSE06 was made self-consistent on a thin k-mesh, which can widen a narrow gap by about 0.05 eV.", "Within 0.3 eV of their top, the valence bands have maxima at Γ (one valley).", "BoltzTraP2 interpolated the bands from 612 k-points that symmetry leaves distinct, and misses further points in and around the overlap by about 2 meV.", "If the real crystal has a gap, even HSE06 may leave it too narrow or closed, since the structure was relaxed without one, which can move the bonds that set it.", "The undoped crystal's own electrons and holes change the coefficient by 10 μV/K or more up to 10²¹ per cm³ at 300 K, up to 10²¹ at 600 K and up to 10²¹ at 900 K, and the second set's often at heavier doping and lower temperature too. Those values, of which some even have their sign reversed, hang on the overlap, and on giving electrons and holes the same relaxation time.", "The undoped values hang on the overlap, and the coefficient above all on the assumption that electrons and holes have the same relaxation time. At 300, 600 and 900 K the two sets disagree even in its sign, so the bands alone don't settle it.", "The highest power factor is sought among the dopings of 10¹⁷ to 10²¹ per cm³ that give the coefficient the carriers' own sign, and leave the Fermi level within 0.5 eV of the overlap. At 300, 600 and 900 K it is still rising at one of those limits. At 300, 600 and 900 K its coefficient is under 100 μV/K in size, so the carriers' own conduction of heat would leave a poor thermoelectric.", "The remaining notes are on the crystal's structure and ground state.", "Only estimates put some other structures of this formula higher, so one may still be lower. They rest on stored DFT results in the DFT code's r²SCAN, shifted by a fit to the scale of the DFT code's r²SCAN+rVV10. Only the shift depends on structures that a learned potential relaxed.", "By the formula's charges, there are holes on its Ag or its anions, which r²SCAN+rVV10 may spread too far. So the real crystal may have moments or a gap, as most other salts with such holes do in our calculations."]}, "run_times": {"this_property": ["r²SCAN single point, 2 runs (10 atoms): 8 s (75 k-points) and 22 s (7×7×7 k-mesh) on 4 vCPUs (AMD EPYC).", "r²SCAN single point with band energies (10 atoms, 200 k-points, bands at 94 k-points): 9 s on 16 vCPUs (AMD EPYC).", "r²SCAN+SOC single point with band energies, 10 runs (10 atoms, 200 k-points): from 10 s (bands at 5 k-points) to 42 s (bands at 129 k-points) on 16 vCPUs (AMD EPYC), summing to 4.4 min.", "Gaussian-process model of a hybrid's correction to the bands, 3 runs: 1 to 2 s each on 4 vCPUs (AMD EPYC), summing to 4 s.", "HSE06+SOC single point with band energies, 2 runs (10 atoms, 16 k-points, light settings): 63 s (bands at 15 k-points) and 73 s (bands at 19 k-points) on 16 vCPUs (AMD EPYC).", "BoltzTraP2, band interpolation and Boltzmann transport (10 atoms, 7 bands, 612 irreducible k-points): 12 s on 4 vCPUs (AMD EPYC).", "BoltzTraP2, band interpolation and search for valleys (10 atoms, 7 bands, 612 irreducible k-points): 10 s on 4 vCPUs (AMD EPYC).", "Together these used 1.9 vCPU-hours."]}}